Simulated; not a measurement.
{"formula": "ZrS3", "space_group": "P2_1/m", "property": "Seebeck coefficient against doping and temperature", "of": {"carriers": "holes"}, "method": {"name": "Boltzmann equation at a constant relaxation time, on r²SCAN's bands with spin–orbit coupling and without rVV10", "program": "The DFT code and BoltzTraP2 26.3.1", "known_error": "In our only tests with gaps over 1 eV in r²SCAN, on three oxides and TiCoSb, whose gaps reach 2.2 eV, it fell short of all 14 measured coefficients, typically by a third. Our checks add no k-points between the lines that a note describes, so a value can occasionally be off by several times what they show, above all where many bands cross near an edge, as in a supercell."}, "notes": ["Each mass is that of one parabolic band with as many holes and the same conductivity or Seebeck coefficient.", "The values without an axis are for grains of all orientations side by side. In so low a symmetry the axes are the conductivity's principal ones, which are found anew at each doping and temperature.", "While one sign of carrier conducts, the coefficient depends on how the relaxation time changes with energy, and not on its length. The second set of values has scattering in proportion to the density of states, which in doped crystals missed measurements by more, nearly always falling short, and sometimes had the wrong sign.", "Doping only moves the Fermi level in the static crystal's bands, which is crude at 10²¹ per cm³. Phonon drag and polarons are left out, and whether the crystal can be so doped or so heated isn't calculated.", "The remaining notes are on the crystal's structure and ground state.", "The gap in r²SCAN+rVV10 is typically 20 to 30% too narrow, by our tests."], "caution": "Some of these results are doubtful; see the notes after them.", "values": {"net_doping_per_cm3": [1e+18, 1e+19, 1e+20, 1e+21], "seebeck_coefficient_microvolt_per_K": {"300 K": [607, 410, 226, 92], "600 K": [724, 526, 331, 155], "900 K": [778, 584, 387, 200]}, "seebeck_coefficient_with_scattering_by_density_of_states_microvolt_per_K": {"300 K": [518, 321, 137, 47], "600 K": [639, 441, 249, 98], "900 K": [693, 512, 316, 142]}, "seebeck_coefficient_by_axis_microvolt_per_K": {"best conducting": {"300 K": [606, 409, 226, 96], "600 K": [728, 530, 335, 162], "900 K": [784, 590, 394, 206]}, "second": {"300 K": [606, 409, 222, 66], "600 K": [696, 498, 302, 131], "900 K": [749, 558, 361, 179]}, "third": {"300 K": [616, 419, 237, 104], "600 K": [728, 530, 334, 137], "900 K": [764, 568, 369, 171]}}, "conductivity_over_relaxation_time_1e18_per_ohm_m_s": {"300 K": [0.026, 0.26, 2.5, 18], "600 K": [0.019, 0.19, 1.9, 16], "900 K": [0.016, 0.16, 1.6, 14]}, "conductivity_over_relaxation_time_by_axis_1e18_per_ohm_m_s": {"best conducting": {"300 K": [0.059, 0.58, 5.4, 39], "600 K": [0.042, 0.42, 4.1, 36], "900 K": [0.036, 0.36, 3.6, 33]}, "second": {"300 K": [0.013, 0.13, 1.2, 7.9], "600 K": [0.0082, 0.081, 0.79, 6.1], "900 K": [0.006, 0.059, 0.58, 5.0]}, "third": {"300 K": [0.0081, 0.081, 0.76, 6.2], "600 K": [0.0063, 0.063, 0.62, 5.4], "900 K": [0.0051, 0.051, 0.51, 4.4]}}, "undoped_seebeck_coefficient_microvolt_per_K": {"900 K": -254}, "undoped_seebeck_coefficient_with_scattering_by_density_of_states_microvolt_per_K": {"900 K": -689}, "undoped_seebeck_coefficient_by_axis_microvolt_per_K": {"best conducting": {"900 K": -244}, "second": {"900 K": -519}, "third": {"900 K": 560}}, "undoped_conductivity_over_relaxation_time_1e18_per_ohm_m_s": {"900 K": 0.0015}, "undoped_conductivity_over_relaxation_time_by_axis_1e18_per_ohm_m_s": {"best conducting": {"900 K": 0.0035}, "second": {"900 K": 0.00087}, "third": {"900 K": 0.00024}}, "undoped_carriers_of_each_sign_per_cm3": {"900 K": 3.4e+16}, "fermi_level_below_the_valence_band_top_eV": {"300 K": [-0.12, -0.05, 0.01, 0.11], "600 K": [-0.3, -0.18, -0.06, 0.08], "900 K": [-0.52, -0.34, -0.16, 0.04]}, "conductivity_mass_in_electron_masses": {"300 K": [1.1, 1.1, 1.1, 1.6], "600 K": [1.5, 1.5, 1.5, 1.8], "900 K": [1.8, 1.8, 1.8, 2.0]}, "seebeck_mass_in_electron_masses": {"300 K": [2.4, 2.4, 2.6, 3.3], "600 K": [3.0, 3.0, 3.0, 3.2], "900 K": [3.1, 3.1, 3.1, 3.2]}, "highest_power_factor_over_relaxation_time_1e10_W_per_m_K2_s": {"300 K": 16, "600 K": 38, "900 K": 57}, "doping_at_that_power_factor_per_cm3": {"300 K": 5e+20, "600 K": 1e+21, "900 K": 1e+21}, "seebeck_coefficient_at_that_power_factor_microvolt_per_K": {"300 K": 126, "600 K": 155, "900 K": 200}, "gap_of_these_bands_eV": 1.45}, "structure": {"cell": {"a": 5.147, "b": 3.637, "c": 9.014, "beta": 97.38}, "sites": [["Zr", "2e", 0.2153, 0.25, 0.3453], ["S", "2e", 0.0274, 0.25, 0.8284], ["S", "2e", 0.626, 0.25, 0.8316], ["S", "2e", 0.7375, 0.25, 0.4456]], "relaxed_in": "r²SCAN+rVV10", "starting_structure": "a calculated one from the Materials Project"}, "ground_state": {"method": "r²SCAN+rVV10", "program": "dft", "energy_above_hull_meV_per_atom": 0, "magnetic_order": "none"}, "notes_on_the_results": {"notes": ["The bands have a gap of 1.45 eV, against a gap of 1.46 eV without spin–orbit coupling.", "Within 0.3 eV of their top, the valence bands have maxima at a point near k = (0.22, 0, −0.04) (2 valleys), at Γ (one valley, 0.05 eV lower), at a point near k = (0.33, 0, −0.02) (2 valleys, 0.10 eV lower), at a point near k = (0.07, 0, 0.06) (2 valleys, 0.11 eV lower) and further off at other points. Here k is in the reciprocal axes of the conventional cell. Valleys with a barrier of under 15 meV between them count as one. Where two bands cross, the interpolation can make the crossing look like a valley.", "The sums count the calculated bands' states within 1.2 eV of the band edges, with BoltzTraP2's limit on the Fermi function's argument (fd._FD_XMAX) set to 60. For the second set, our script finds the mean squared velocity at each energy in bins of 0.005 meV, on up to eight randomly shifted k-meshes.", "BoltzTraP2 interpolated the bands from 693 k-points that symmetry leaves distinct, and misses further points near the edges by about 1 meV. The crystal's lattice planes lie up to 8.9 Å apart, so each k-point near a band edge was put on a line of 12 across the zone, at right angles to those planes. As a check, the sums were repeated with lines of half as many, and with a Fourier series that is smoother from one line to the next, each time with other random shifts. That changes the given tables of Seebeck coefficients and conductivities by 3% or less, with a coefficient's size taken as at least 86 μV/K and at most 500.", "At 900 K and light doping, the undoped crystal's own electrons and holes shrink the second set's values. Those values then hang on the gap.", "The undoped values hang on the gap, and the coefficient above all on the assumption that electrons and holes have the same relaxation time. At 900 K they hold only for a perfect crystal, since a real one's defects can outnumber so few carriers. At 300 and 600 K so few carriers cross the gap that they aren't given.", "The highest power factor is sought among the dopings of 10¹⁷ to 10²¹ per cm³ that give the coefficient the carriers' own sign, and leave the Fermi level within 0.5 eV of the gap. At 600 and 900 K it is still rising at one of those limits."]}, "run_times": {"this_property": ["r²SCAN single point, 2 runs (8 atoms): 2 s (60 k-points) and 5 s (210 k-points) on 4 vCPUs (AMD EPYC).", "r²SCAN single point with band energies, 3 runs (8 atoms, 60 k-points): from 3 s (bands at 10 k-points) to 6 s (bands at 125 k-points) on 4 vCPUs (AMD EPYC), summing to 13 s.", "r²SCAN+SOC single point with band energies, 3 runs (8 atoms, 60 k-points): from 39 s (bands at 66 k-points) to 43 s (bands at 172 k-points) on 16 vCPUs, summing to 2.0 min.", "r²SCAN+SOC single point with band energies, 2 runs (8 atoms, 60 k-points): 5.5 min (bands at 166 k-points) and 7.2 min (bands at 167 k-points) on 4 vCPUs (Intel Xeon).", "BoltzTraP2, band interpolation and Boltzmann transport, 3 runs (8 atoms, 11 bands): from 12 s to 16 s (both of those: 693 irreducible k-points) on 4 vCPUs (AMD EPYC), summing to 43 s.", "BoltzTraP2, band interpolation and search for valleys (8 atoms, 11 bands, 366 irreducible k-points): 4 s on 4 vCPUs (AMD EPYC).", "Together these used 88 vCPU-minutes."]}}